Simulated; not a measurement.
{"fragment": "Co(CH3N(CH2)CH2CH2N(CH3)CH3)", "formula": "CoC6H15N2", "face": "CoSi₂(110)", "about": "Part of a network of reactions for the thermal atomic layer deposition of CoSi2 on itself. The slab was cut from the crystal at rev-vdW-DF2's lattice (a = 5.349 Å), and is 7.6 Å thick, with its lowest 60% of atoms held and Co and Si outermost. In rev-vdW-DF2 its surface energy is 16% above that of the lowest face that was tried, (111), at chemical potentials midway between those of the film's equilibria with its two neighbouring solids. In rev-vdW-DF2's tests of this slab with Cl, CO and an adatom, a finer k-mesh than the energies' moved an energy of adsorption by up to 0.03 eV (1.8%), a wider cell (where the site was the same) by 0.02 eV (1.3%), and more held layers by 0.03 eV (1.8%), where the percentages are of those energies' mean size.", "method": "Plane-wave PAW DFT. rev-vdW-DF2 made the structures and vibrations, from starts that learned potentials proposed, and r²SCAN+rVV10, optB88-vdW and RPBE are single points on those structures. optB88-vdW is close kin to rev-vdW-DF2, so their agreement shows little, and RPBE has no dispersion, so it binds large fragments too weakly. A star marks what is adsorbed. Each fragment is alone in its cell on a clean face, where a film that grows is crowded and rough. Energies are electronic, with no zero-point energy unless they say so. The slab is Co30Si60, with its lowest 54 atoms held, in a cell of 1.21 nm² by 25 Å, with a dipole correction. Its k-mesh is 2×2 shifted for structures and 3×3 shifted for energies, which are extrapolated from a Gaussian smearing of 0.2 eV. Each energy had a search for lower electronic states. rev-vdW-DF2's also tested for a magnet, and the other methods have spin only where it found one. Free molecules and solids were relaxed in rev-vdW-DF2 too, in cells and meshes of their own, and each method has one cutoff for them and the slab. Atoms count as bonded within 1.22 times the sum of their covalent radii plus 0.1 Å, and hollows of different stacking aren't told apart. Wavenumbers are with the slab held still, so by the reduced mass the stretch of a bond to one of its atoms is too low, by up to about half where that atom is much the lighter.", "search": "The learned potential PET-MAD relaxed 112 starts, which were made by docking it at random sites. It then tried 96 changes to the lowest. Another learned potential relaxed 144 more starts. DFT relaxed 5 of the proposed structures.", "known_errors": ["Against 9 binding energies of H, O and small molecules on Ru, Rh and Ir, derived from measurements, the mean absolute error was 0.33 eV (29% of the mean size) in rev-vdW-DF2, 0.49 (43%) in r²SCAN+rVV10, 0.33 (29%) in optB88-vdW and 0.29 (25%) in RPBE. In rev-vdW-DF2, all of them were too strong. RPBE's error is mostly that of NH₃ and two alkanes, which it binds too weakly or not at all. In rev-vdW-DF2, 7 differences between them of over 0.2 eV (0.61 on average) were 25% off, and 100% had the right sign. So rev-vdW-DF2 missed our pass mark (0.2 eV and 25%, with differences under 50% off and 85% right in sign). Trends between faces are barely tested. No measured case had a halogen, a precursor or a large ligand, or was on Mo or a compound.", "In all 26 whole reactions that were checked against tabulated enthalpies (of metal halides, carbonyls and RuO₄), all four methods put the way from the gaseous precursor to the film too far uphill, by a mean 1.6 to 1.9 eV a molecule (47% to 57% of the mean size). Their spread doesn't show this error, and how it's shared among the steps is unknown.", "A random 75 early fragments were searched again, about three times as hard and from another seed. In rev-vdW-DF2 that found a state over 0.1 eV lower (3% of a mean formation energy) in 6 of them, by at most 0.8 eV. The larger ones among them had had about 50 to 65 starts on PET-MAD, where later ones have 112."], "first_starts_that_became_something_else_on_PET-MAD": {"CoH(CH3N(CH)CH2CH2N(CH3)CH3)*": 9, "CoH2(CH3N(C)CH2CH2N(CH3)CH3)*": 1, "Co* + CH3N(CH2)CH2CH2N(CH3)CH3*": 1}, "formation_energy_eV": {"reaction": "Co(solid) + 6 CH4(g) + 2 NH3(g) → Co(CH3N(CH2)CH2CH2N(CH3)CH3)* + 7.5 H2(g)", "rev-vdW-DF2": 3.86, "r²SCAN+rVV10": 4.35, "optB88-vdW": 3.91, "RPBE": 7.04, "range": "3.18 eV, 66% of their mean size (0.49 eV without RPBE)", "signs": "agree"}, "in_rev-vdW-DF2": {"bonded": "Co to 3 Co and 6 Si; C to 1 Si; N to 1 Co", "bonds_to_the_slab_Å": {"Co1–Si(s)": [2.35, 2.37, 2.43, 2.46, 2.56, 2.56], "Co1–Co(s)": [2.66, 2.68, 2.73], "C2–Si(s)": [1.95], "N5–Co(s)": [2.15]}, "own_bonds_Å": {"C2–N5": 1.5, "N5–C6": 1.48, "N5–C10": 1.48, "C10–C13": 1.53, "Co1–N16": 2.28, "C13–N16": 1.49, "N16–C17": 1.48, "N16–C21": 1.48}, "bader_charge_e": -0.48, "bader_charges_e": {"Co1": 0.02, "C2": -0.34, "N5": -0.92, "C6": 0.29, "C10": 0.3, "C13": 0.3, "N16": -0.91, "C17": 0.28, "C21": 0.29}, "work_function_eV": {"clean": 5.09, "with_it": 3.55}, "d_band_centre_of_the_bonded_atoms_when_clean_eV": -1.27, "largest_move_of_a_slab_atom_Å": 0.22, "poses_and_their_eV_above_it_on_the_structures_mesh": [["Co to 3 Co and 6 Si; C to 1 Si; N to 1 Co", 0.0], ["Co to 4 Co and 6 Si; C to 1 Si", 0.03], ["Co to 4 Co and 6 Si; N to 1 Co (×2)", 0.07], ["Co to 4 Co and 6 Si; N to 1 Si", 0.12], ["Co to 4 Co and 6 Si; N to 1 Si; N to 1 Co", 0.27]], "structure_Å": "Co1 0.00 0.00 0.22; C2 -3.79 -2.57 1.83; H3 -3.60 -3.32 2.62; H4 -4.87 -2.39 1.78; N5 -3.14 -1.25 2.16; C6 -4.07 -0.44 2.97; H7 -5.02 -0.33 2.44; H8 -4.25 -0.94 3.94; H9 -3.67 0.56 3.14; C10 -1.90 -1.47 2.95; H11 -2.19 -1.90 3.93; H12 -1.31 -2.23 2.43; C13 -1.11 -0.18 3.16; H14 -1.69 0.69 2.81; H15 -0.94 -0.04 4.25; N16 0.21 -0.11 2.49; C17 1.05 -1.23 2.96; H18 2.09 -1.08 2.63; H19 0.71 -2.19 2.56; H20 1.04 -1.27 4.07; C21 0.86 1.13 2.99; H22 1.85 1.25 2.52; H23 0.97 1.08 4.09; H24 0.25 2.01 2.72; Co(s) 0.49 -1.65 -1.84; Si(s) 1.24 0.53 -1.95; Si(s) -1.45 -0.38 -1.86; Co(s) -2.65 -0.67 0.14; Co(s) 2.46 0.97 -0.07; Si(s) -0.82 -2.20 -0.05; Si(s) -1.95 1.49 0.03; Si(s) 1.95 -1.25 -0.11; Si(s) 0.62 2.34 -0.04; Si(s) -3.19 -3.08 0.04"}, "run_times": ["a search for a fragment's poses with the learned potential PET-MAD (114 atoms): 1,295 s on 16 vCPUs (Intel Xeon).", "relaxations with a learned potential, and not DFT (114 atoms): 34 s on one shared H100.", "rev-vdW-DF2 relaxation of a slab, 6 runs (90 to 114 atoms): 25 to 1,029 s each on 16 vCPUs (AMD EPYC, Intel Xeon).", "rev-vdW-DF2 single point on a slab, with a search for lower electronic states, 4 runs (90 to 114 atoms): 59 to 866 s each on 16 vCPUs (AMD EPYC, Intel Xeon).", "r²SCAN+rVV10 single point on a slab, with a search for lower electronic states, 2 runs (90 to 114 atoms): 132 to 191 s each on 16 vCPUs (AMD EPYC).", "optB88-vdW single point on a slab, with a search for lower electronic states, 2 runs (90 to 114 atoms): 81 to 154 s each on 16 vCPUs (AMD EPYC, Intel Xeon).", "RPBE single point on a slab, with a search for lower electronic states, 2 runs (90 to 114 atoms): 38 to 39 s each on 16 vCPUs (AMD EPYC).", "rev-vdW-DF2 force constants of an adsorbate by finite differences in the DFT code, 4 runs (114 atoms): 456 to 1,011 s each on 16 vCPUs (AMD EPYC, Intel Xeon)."]}